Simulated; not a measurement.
{"formula": "TlBaMoF6", "space_group": "P-31c", "property": "band gap", "method": {"name": "HSE06, without phonons or spin–orbit coupling", "program": "dft", "known_error": "In our one test on a magnet of a 4d or 5d metal HSE06's gap was about 2 eV wider than the measured one, and in 44 magnetic insulators of 3d metals it missed by 0.7 eV on average."}, "notes": ["The least direct gap is taken within one spin.", "Spin–orbit coupling, which is left out, may narrow this gap.", "In our tests on 202 insulators with thallium, it took 0.15 eV off the gap in the median, and up to 1.0.", "HSE06's band edges were sought on its k-mesh, at points where the ground state's bands lie at or near their edges, and where its own levels pointed to a narrower gap. So a place that symmetry doesn't fix is usually taken from those bands, and is only rough.", "Excitations within a partly filled d shell can absorb light far below this gap.", "An atomic sphere holds only a third to three quarters of a 4d or 5d ion's spin.", "Coordinates of k are in the reciprocal axes of the conventional cell.", "The remaining notes are on the crystal's structure and ground state.", "The gap in r²SCAN+U may be too narrow, but a U on Mo or W can also open a gap in a crystal that is really a metal.", "r²SCAN+U can choose the wrong magnetic order, or give one to a crystal that really has none."], "caution": "The crystal's structure or ground state is in some doubt; see the notes after the results.", "structure": {"cell": {"a": 6.678, "c": 8.389}, "sites": [["Tl", "2b", 0, 0, 0], ["Ba", "2c", "1/3", "2/3", 0.25], ["Mo", "2d", "2/3", "1/3", 0.25], ["F", "12i", 0.0636, 0.4029, 0.625]], "relaxed_in": "r²SCAN+U (U = 2.7 eV on Mo)", "starting_structure": "a calculated one from the Alexandria database"}, "values": {"band_gap_eV": 2.81, "gap_type": "between opposite spins", "valence_top_at": "near k = (0.67, −0.33, 0.27)", "conduction_bottom_at": "Γ", "least_direct_gap_eV": 3.09, "least_direct_gap_at": "Γ", "band_gap_with_spin_orbit_eV": null, "sizes_of_the_largest_moments_within_atomic_spheres_μB": {"Mo": 1.74}}, "ground_state": {"method": "r²SCAN+U", "program": "dft", "energy_above_hull_meV_per_atom": 56, "band_gap_eV": 2.8, "band_gap_with_spin_orbit_eV": 2.63, "magnetic_order": "ferromagnetic", "kind_of_order_is_decided_in_this_method": false}, "notes_on_the_results": {"notes": ["The valence top is in the majority spin, and the conduction bottom in the other.", "HSE06 with spin–orbit coupling isn't set up here for magnets. The change that the coupling makes in r²SCAN+U would leave a gap of 2.64 eV, but what it does to this partly filled shell there needn't hold in HSE06.", "The remaining notes are on the crystal's structure and ground state.", "The magnetic order is undecided, since the lowest states are too close to rank with confidence.", "The gap depends on the order: in r²SCAN+U and on the same k-points, another state, with opposed spins and no net moment, has a gap that is 0.17 eV wider."]}, "run_times": {"this_property": ["HSE06 single point with band energies (18 atoms, 3×3×3 k-mesh, bands at 4 k-points, spin-polarised): 59 s on 16 vCPUs (Intel Xeon).", "PBEsol+U single point (18 atoms, 12 k-points, spin-polarised): 7 s on 4 vCPUs (Intel Xeon).", "HSE06 single point (18 atoms, 3×3×3 k-mesh, spin-polarised): 29 s on 16 vCPUs (Intel Xeon).", "Together these used 24 vCPU-minutes."]}}